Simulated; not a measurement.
{"formula": "BaLa3", "space_group": "P4/mmm", "property": "relaxed structure and formation energy", "method": {"name": "r²SCAN", "program": "dft", "known_error": "On alloys and other crystals with few anions or none in our tests, it missed measured formation enthalpies by 0.05 eV per atom and volumes by 1.5% on average. Its competing phases and elements may have used any of our builds. Put on one zero, their energies agreed within 0.13 meV per atom in nine of ten, but about one magnetic run in fifty ended in another state."}, "notes": ["A learned potential took the relaxation's first steps, and DFT finished it. No distortion of lower symmetry was looked for, except any that an order of spins or orbitals brings, so the crystal may be unstable against one.", "The hull is built from a list of measured and predicted phases of these elements, in the same method. Most of those were relaxed by a learned potential and then loosely by DFT, which in a few left the potential's cell as it was.", "The states at the Fermi level are averaged over about 0.1 eV.", "A label such as La1 counts that element's sites, in the structure's order."], "caution": "Some of these results are doubtful; see the notes after them.", "structure": {"cell": {"a": 3.831, "c": 11.947}, "sites": [["Ba", "1a", 0, 0, 0], ["La", "1b", 0, 0, 0.5], ["La", "2h", 0.5, 0.5, 0.2887]], "relaxed_in": "r²SCAN", "before_relaxation": {"source": "a calculated one from the Alexandria database", "space_group": "P4/mmm", "cell": {"a": 3.816, "c": 11.261}, "sites": [["Ba", "1a", 0, 0, 0], ["La", "1b", 0, 0, 0.5], ["La", "2h", 0.5, 0.5, 0.2821]]}}, "values": {"formation_energy_eV_per_atom": 0.064, "energy_above_hull_meV_per_atom": 64, "cohesive_energy_eV_per_atom": 3.39, "band_gap_eV": 0.0, "states_at_fermi_level_per_eV_per_atom": 1.03, "unenhanced_sommerfeld_coefficient_mJ_per_K2_per_mol_of_atoms": 2.43, "density_g_per_cm3": 5.25, "volume_Å3_per_atom": 43.85, "magnetic_order": "antiferromagnetic", "kind_of_order_is_decided_in_this_method": true, "net_moment_μB_per_formula_unit": 0.0, "dimensions_of_bonding": 3, "is_polar": false, "nearest_neighbours_Å": {"La–La": 3.7, "Ba–Ba": 3.83}, "neighbours": {"Ba": "4 Ba at 3.83 Å and 8 La at 4.39 Å [distorted cuboctahedron]", "La1": "12 La (8 at 3.70 and 4 at 3.83 Å) [cuboctahedron]", "La2": "8 La (4 at 3.70 and 4 at 3.83 Å) and 4 Ba at 4.39 Å [cuboctahedron]"}, "lowest_mixture_of_other_formulas": [{"formula": "La", "share_of_atoms": 0.75}, {"formula": "Ba", "share_of_atoms": 0.25}], "energy_above_that_mixture_meV_per_atom": 64}, "notes_on_the_results": {"notes": ["The formation energy is relative to bcc Ba and double hcp La.", "Another structure of this formula, one from the Materials Project in space group P6_3/mmc, lies 55 meV per atom above the crystal.", "DFT often gives a metal weak moments that the real one lacks, so this one's may not be real."]}, "run_times": {"relaxation_and_ground_state": ["The learned potential PET-MAD, first guess at the structure, which DFT may not use (4 atoms): 13 s on 4 vCPUs (AMD EPYC).", "r²SCAN single point, 25 runs: from 6 s (4 atoms, 256 k-points, light settings) to 64 s (8 atoms, 128 k-points, spin-polarised, light settings) on 4 vCPUs (Intel Xeon), summing to 11 min.", "r²SCAN single point (8 atoms, 128 k-points, spin-polarised, light settings): 17 s on 16 vCPUs (Intel Xeon).", "r²SCAN relaxation, 4 runs (4 atoms): from 24 s (200 k-points, 6 steps) to 86 s (256 k-points, spin-polarised, 6 steps) on 4 vCPUs (Intel Xeon), summing to 3.9 min.", "r²SCAN relaxation, 2 runs (4 atoms): 15 s (1,296 k-points, 5 steps) and 99 s (1,152 k-points, spin-polarised, 4 steps) on 16 vCPUs (Intel Xeon).", "r²SCAN single point with band energies (4 atoms, 1,152 k-points, bands at 126 k-points, spin-polarised): 48 s on 16 vCPUs (Intel Xeon).", "Together these used 1.8 vCPU-hours."]}}